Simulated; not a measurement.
{"formula": "BiAlO3", "space_group": "P4mm", "property": "phonon spectrum", "method": {"name": "harmonic phonons by finite displacements in r²SCAN", "program": "Our DFT code for the forces and phonopy 4.13 for the interpolation, with our own scripts for the force constants and sums", "known_error": "In our tests of r²SCAN, 11 of 136 crystals with a measured structure had an imaginary mode, and in 7 crystals whose lowest mode was at 20i to 73i cm⁻¹, VASP's lay within 9 cm⁻¹ of it."}, "notes": ["The force constants are from frozen waves at 10 distinct wavevectors, on a superlattice that is at least 13 Å across.", "The LO–TO splitting is from Born charges and ε∞ found by perturbation theory in our DFT code with r²SCAN.", "The optical frequencies at Γ are without the shift of the longitudinal modes.", "The zone's boundary is listed only where a wave doubles the cell.", "The dispersion's lines are in the reciprocal axes of the conventional cell, and run from Γ up to the wave that doubles the primitive cell. A point with * is interpolated, which is least sure for the lowest branches, and can make a real mode imaginary. At ζ = 0 the longitudinal modes have their shift for that direction.", "A negative frequency is an imaginary one.", "The vibrations are calculated without spin–orbit coupling, which can shift them with such heavy atoms.", "The remaining notes are on the crystal's structure and ground state.", "With spin–orbit coupling a gap in r²SCAN is usually too narrow, so it needn't be nearer the real one than the gap without."], "caution": "Some of these results are doubtful; see the notes after them.", "structure": {"cell": {"a": 3.624, "c": 4.497}, "sites": [["Bi", "1a", 0, 0, 0], ["Al", "1b", 0.5, 0.5, 0.4384], ["O", "1b", 0.5, 0.5, 0.8315], ["O", "2c", 0.5, 0, 0.3231]], "relaxed_in": "r²SCAN", "starting_structure": "a calculated one from the Open Quantum Materials Database"}, "values": {"has_imaginary_modes": true, "most_imaginary_frequency_cm-1": -41, "most_imaginary_at": "Z", "highest_frequency_cm-1": 804, "optical_frequencies_at_gamma_cm-1": [-26, -26, 280, 297, 297, 338, 428, 428, 485, 673, 673, 685], "highest_longitudinal_frequency_at_gamma_cm-1": 781, "frequencies_at_zone_boundary_cm-1": {"Z": [-41, -41, 127, 194, 194, 226, 226, 250, 348, 436, 436, 574, 673, 673, 804], "M": [40, 40, 100, 102, 178, 178, 360, 392, 392, 422, 487, 487, 595, 666, 762], "A": [42, 42, 100, 112, 209, 209, 285, 376, 376, 420, 488, 488, 577, 689, 769], "X": [44, 87, 149, 224, 262, 290, 348, 371, 417, 441, 450, 607, 652, 662, 675], "R": [46, 89, 112, 138, 263, 273, 328, 401, 413, 444, 480, 550, 630, 650, 742]}, "dispersion_cm-1": {"(ζ, 0, 0)": {"ζ = 0": [-26, 0, 0, 0, 226, 280, 297, 317, 338, 428, 485, 586, 673, 685, 714], "ζ = 1/8*": [20, 34, 63, 77, 245, 278, 305, 320, 344, 429, 481, 584, 670, 683, 710], "ζ = 1/4*": [38, 65, 113, 151, 259, 292, 324, 336, 359, 432, 473, 585, 663, 679, 698], "ζ = 3/8*": [43, 83, 141, 204, 257, 299, 341, 358, 393, 438, 461, 596, 655, 673, 679], "ζ = 1/2": [44, 87, 149, 224, 262, 290, 348, 371, 417, 441, 450, 607, 652, 662, 675]}, "(ζ, ζ, 0)": {"ζ = 0": [-26, 0, 0, 0, 226, 280, 297, 317, 338, 428, 485, 586, 673, 685, 714], "ζ = 1/8*": [24, 47, 49, 89, 248, 282, 304, 338, 347, 424, 478, 590, 648, 682, 725], "ζ = 1/4": [-17, 82, 95, 117, 267, 297, 298, 360, 389, 440, 458, 576, 595, 675, 744], "ζ = 1/3*": [-39, 77, 115, 123, 258, 261, 303, 372, 434, 436, 458, 513, 596, 671, 754], "ζ = 3/8*": [-37, 70, 111, 132, 228, 235, 320, 378, 421, 457, 459, 490, 596, 669, 757], "ζ = 1/2": [40, 40, 100, 102, 178, 178, 360, 392, 392, 422, 487, 487, 595, 666, 762]}, "(0, 0, ζ)": {"ζ = 0": [-26, -26, 0, 0, 0, 297, 297, 309, 338, 428, 428, 584, 673, 673, 781], "ζ = 1/8*": [-36, -36, 47, 73, 73, 293, 293, 303, 340, 429, 429, 584, 673, 673, 782], "ζ = 1/4*": [-38, -38, 87, 129, 129, 278, 278, 286, 343, 432, 432, 582, 673, 673, 788], "ζ = 3/8*": [-40, -40, 115, 170, 170, 249, 249, 262, 346, 435, 435, 577, 673, 673, 799], "ζ = 1/2": [-41, -41, 127, 194, 194, 226, 226, 250, 348, 436, 436, 574, 673, 673, 804]}}, "density_of_states": {"bin_width_cm-1": 50, "percent_of_modes": [6, 7, 7, 4, 7, 10, 6, 8, 9, 8, 2, 7, 3, 8, 3, 4, 0], "percent_imaginary": 1.1}, "mean_frequency_cm-1": null, "zero_point_energy_meV_per_atom": null, "vibrational_entropy_J_per_K_mol_atoms": null, "isochoric_heat_capacity_J_per_K_mol_atoms": null}, "ground_state": {"method": "r²SCAN", "program": "our DFT code", "energy_above_hull_meV_per_atom": 54, "magnetic_order": "none"}, "notes_on_the_results": {"notes": ["There are imaginary modes at 3 of the 10 wavevectors that were calculated. The lowest calculated mode is 41i cm⁻¹ at Z. It has 93% of its kinetic energy on Bi, and moves the atoms mostly perpendicular to c. Bi moves furthest. So the crystal would distort at 0 K, unless zero-point motion prevents it. Heat can make such a structure stable, which harmonic phonons can't show.", "The sums over the modes don't count as values, since they need every mode to be real. With every imaginary mode, which is 1.1% of all, taken as a real one of the same size, the sums over the zone give a mean frequency of 362 cm⁻¹, a zero-point energy of 67.4 meV per atom, and at 298 K an entropy of 21.7 and a heat capacity of 18.8 J/(K·mol of atoms).", "The remaining notes are on the crystal's structure and ground state.", "Another structure of this formula, one built by analogy with a form of BiGaO₃, in space group Pcca, lies 8 meV per atom below the crystal.", "Without spin–orbit coupling, a wide gap in r²SCAN of an oxide of Bi is typically within about 10% of the measured edge of absorption."]}, "run_times": {"this_property": ["Our DFT code, r²SCAN single point, 29 runs: from 10 s (5 atoms, 512 k-points) to 33 s (10 atoms, 256 k-points) on 4 vCPUs (AMD EPYC), summing to 9.8 min.", "Our DFT code, r²SCAN single point, 28 runs (20 atoms, 128 k-points): 9 to 19 s each on 16 vCPUs, summing to 6.2 min.", "Our DFT code, r²SCAN DFPT permittivity and Born charges with their ground state (5 atoms, 256 k-points, further k-points of its own for the field's response): 11 s on 4 vCPUs (AMD EPYC).", "phonopy, phonon spectrum and thermal properties from given force constants (5 atoms): 1 s on 4 vCPUs (Intel Xeon).", "phonopy, phonon density of states from given force constants (5 atoms): 1 s on 4 vCPUs (Intel Xeon).", "phonopy, phonon dispersion from given force constants (5 atoms): 2 s on 4 vCPUs (AMD EPYC).", "Together these used 2.3 vCPU-hours."]}}